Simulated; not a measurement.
{"formula": "CaNi", "space_group": "R-3m", "property": "Bader charges", "method": {"name": "r²SCAN+rVV10, with Bader's analysis of the density", "program": "our DFT code", "known_error": "In our tests on over 100 crystals, our DFT code's and VASP's mean charges of an element differed by 0.01 e in the median, and by about 0.3 e at most, in perchlorates, where our DFT code's match a calculation with all the electrons."}, "notes": ["A Bader charge is not an oxidation state: in a salt it's usually smaller, and in an alloy it also counts how the atoms share the space.", "Our own script averages the atoms' charges, and gives any maximum of the density on a bond between two like atoms of a non-metal or metalloid to those atoms.", "Electrons between the atoms, as in an electride, count as an atom's unless the density has a maximum there."], "caution": "The crystal's structure or ground state is in some doubt; see the notes after the results.", "structure": {"cell": {"a": 3.919, "c": 21.954}, "sites": [["Ca", "6c", 0, 0, 0.086], ["Ni", "6c", 0, 0, 0.3331]], "relaxed_in": "r²SCAN+rVV10", "starting_structure": "a calculated one from the Alexandria database"}, "values": {"mean_charges_e": {"Ca": 0.99, "Ni": -0.99}, "mean_basin_volumes_Å3": {"Ca": 25.0, "Ni": 23.7}}, "ground_state": {"method": "r²SCAN+rVV10", "program": "our DFT code", "energy_above_hull_meV_per_atom": 7, "magnetic_order": "ferromagnetic", "kind_of_order_is_decided_in_this_method": false}, "notes_on_the_results": {"notes": ["The remaining notes are on the crystal's structure and ground state.", "Only estimates put some other structures of this formula higher, so one may still be lower. They rest partly on a stored DFT result in our DFT code's r²SCAN, shifted by a fit to the scale of our DFT code's r²SCAN+rVV10, and partly on a structure that a learned potential relaxed, and DFT didn't.", "The magnetic order is undecided, since the lowest states are too close to rank with confidence. DFT often gives a metal weak moments that the real one lacks, so this one's may not be real."]}, "run_times": {"this_property": ["Our DFT code, r²SCAN+rVV10 single point with Bader charges (4 atoms, 2,704 k-points, spin-polarised): 38 s on 16 vCPUs (AMD EPYC)."]}}